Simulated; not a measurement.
{"formula": "CaMgIn2", "space_group": "P4/mmm", "property": "optical response and colour of a metal", "method": {"name": "r²SCAN", "program": "dft", "known_error": "In our tests on 21 metals, its reflectance near 633 nm missed the measured one by 4 percentage points in the median, but by 19 to 28 in copper, TiN and AuAl₂, and in an earlier test by 38 in VN."}, "notes": ["The spectrum is that of independent particles, without local fields or spin–orbit coupling. The free electrons' damping isn't calculated, but taken as 0.1 eV. The transitions between bands are smeared by 0.1 eV, and their lifetimes, which would smooth peaks and dips, are left out.", "A reflectance is a flat surface's at normal incidence, and the colour is that of its mirror reflection in daylight. They and ε are means over polarisations. The film is free-standing and has that mean ε, and the sunlight is AM1.5G. The sphere is far smaller than the wavelength, and a value for a range is a mean over photon energy.", "The lowest plasmon is taken as the first energy at which ε₁ rises through zero with an ε₂ under 2, or under 5 if that zero is sharp. The strongest peak of energy loss can lie far higher. Over 8 eV ε₁ often grazes zero, so the plasmon can be many eV wide, and another zero could have counted. Its energy hasn't been tested against measurement."], "values": {"unscreened_plasma_energy_of_free_electrons_eV": 6.79, "least_unscreened_plasma_energy_over_polarisations_eV": 6.6, "polarisation_of_plasmon_and_onset": "none, as they are those of the mean ε", "lowest_plasmon_eV": 11.47, "interband_onset_eV": null, "reflectance_percent": {"450 nm": 73, "550 nm": 76, "633 nm": 77, "650 nm": 77}, "permittivity_at_633_nm": {"ε1": -20, "ε2": 15}, "interband_ε2": {"0.5 eV": 41, "0.75 eV": 36, "1 eV": 38, "1.25 eV": 37, "1.5 eV": 28, "2 eV": 14, "3 eV": 5.4, "5 eV": 4.7}, "plasmonic_quality_−ε1/ε2_at_633_nm": 1.3, "colour_CIELAB": {"L*": 90, "a*": 0, "b*": 2, "C*": 2}, "sunlight_absorbed_by_an_opaque_piece_percent": 23, "daylight_through_a_10_nm_film_percent": 26, "width_of_hyperbolic_range_eV": 0.0, "absorption_of_a_small_sphere_in_water_um2_per_um3": {"400 to 700 nm": 16, "700 to 1350 nm": 3.0}, "mean_interband_ε2_from_800_to_2500_nm": 36}, "structure": {"cell": {"a": 4.732, "c": 4.497}, "sites": [["Ca", "1a", 0, 0, 0], ["Mg", "1c", 0.5, 0.5, 0], ["In", "2e", 0, 0.5, 0.5]], "relaxed_in": "r²SCAN", "starting_structure": "a calculated one from the Alexandria database"}, "ground_state": {"method": "r²SCAN", "program": "dft", "energy_above_hull_meV_per_atom": 75, "magnetic_order": "none"}, "notes_on_the_results": {"notes": ["The free electrons' plasma energy is 6.79 eV (6.9 across c and 6.6 along c). With the transitions between bands, the lowest plasmon lies at 11.47 eV, where the mean ε₁ rises through zero and ε₂, with the free electrons' part, is 0.17.", "Up to 8 eV, the mean ε₂ of the transitions between bands has local peaks of 43 at 0.6 eV and 5.5 at 4.4 eV. It is already over 1 at 0.3 eV, the lowest energy that is looked at, so no onset is given. A clear window, in which it stays under 1 just above the plasmon, is looked for only where the plasmon lies under 5 eV.", "At 633 nm, depending on the polarisation, it reflects 80% across c and 72% along c, a contrast of 7 points by the unrounded values.", "The absorption of a small sphere of it in water has no strong, clear peak between 0.5 and 5 eV, but rises to 114 μm² per μm³ by 5 eV. The sphere's plasmon needs ε₁ near −3.5 and a small ε₂."]}, "run_times": {"this_property": ["r²SCAN single point with independent-particle optics (4 atoms, 588 k-points, 294-point k-mesh for the optics, 59 bands, k·p interpolation between the k-points): 40 s on 4 vCPUs (Intel Xeon)."]}}